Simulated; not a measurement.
{"formula": "In6MoO12", "space_group": "R-3", "property": "point defect", "of": {"defect": "Sn on In's site"}, "method": {"name": "HSE06 supercell at one k-point, with the atoms held where r²SCAN left them after a search in PBEsol, and corrected for its size", "program": "VASP 6.6.1, with our DFT code for the band gap and the permittivities, and pydefect 0.10.1 for the correction"}, "notes": ["Charges from +1 to −1 were calculated, in a supercell of 76 atoms whose images lie 9.5 Å apart. There, at one mean-value k-point, away from Γ, VASP relaxed eleven defect structures with PBEsol, and then, with r²SCAN, the best at each charge that the defect held. A relaxation stops, often at its first step in the second functional, once it is predicted to gain under 4 meV more in the first or 8 meV in the second, and that gain is counted. One that runs out of steps may have up to 50 meV left. The size correction (after Kumagai and Oba) uses a static permittivity of 21 to 99 by axis.", "Only the nearest neighbours are listed, so longer bonds may be left out.", "In such a compound of Mo, HSE06's gap may be too wide as well as too narrow, and the levels' depths err with it.", "The remaining notes are on the crystal's structure and ground state.", "The gap in r²SCAN is typically 20 to 30% too narrow, by our tests."], "caution": "Some of these results are doubtful; see the notes after them.", "values": {"host_band_gap_eV": 3.67, "stable_charges": null, "transition_levels": [{"charges": "+1/0", "above_valence_band_eV": null, "below_conduction_band_eV": null}]}, "structure": {"cell": {"a": 9.508, "c": 8.951}, "sites": [["In", "18f", 0.0336, 0.2497, 0.6445], ["Mo", "3a", 0, 0, 0], ["O", "18f", 0.0172, 0.1768, 0.8814], ["O", "18f", 0.0195, 0.2187, 0.3946]], "relaxed_in": "r²SCAN", "starting_structure": "a calculated one from the Alexandria database"}, "ground_state": {"method": "r²SCAN", "program": "our DFT code", "energy_above_hull_meV_per_atom": 32, "magnetic_order": "none"}, "notes_on_the_results": {"notes": ["VASP then ran HSE06 on three of the defect's structures and on the perfect cell, with the atoms held. Those are the states that were stable in r²SCAN or might become so, and the hybrid hasn't tested any other charge. The valence-band top is the perfect cell's highest level, moved by r²SCAN's step from its k-point to the true top, and the gap of 3.7 eV is HSE06's by our DFT code.", "The study in r²SCAN has these doubts. An electron traps itself beside it by 0.71 eV, and in the perfect crystal by 0.64 eV, so the defect hardly binds it, and the energy and levels at a charge of 0 aren't counted. The hybrid ran only on its structures, so a level beside a charge of 0 isn't settled here either.", "As the Fermi level rises through the gap, the defect's charge seems to go from +1 to 0. (+1/0) isn't settled, and came out 3.03 eV above the valence-band top and 0.64 eV below the conduction-band bottom. No negative state was found to be stable in the gap (but no starting structure put a second electron into the first one's distortion).", "Counting from the valence-band top, the study from r²SCAN's energies, in the same gap, has (+1/0) at 2.96 eV. That study's energy at a charge of 0 isn't plain r²SCAN's, whose self-interaction tends to spread a carrier. The trapped electron's energy is taken from its orbital, as calculated in the same structure without that carrier. Not all of that study's levels are settled.", "At a charge of +1, it has 6 O at 2.02 to 2.18 Å, where In had 6 O at 2.07 to 2.29 Å. At a charge of 0, with one unpaired electron and 82% of the atoms' spin on one Mo, it has 7 O at 2.03 to 2.44 Å, where In had 6 O at 2.07 to 2.29 Å.", "With self-interaction taken out, the study in r²SCAN traps an electron 0.71 eV from the conduction-band bottom, at a charge of 0. Methods can differ by half an eV or more on such a carrier, even on one structure.", "At a charge of −1 the extra electrons spread widely from each of the search's usual starting structures that settled in PBEsol, whose conduction band lies too low. So four distorted starting structures were relaxed again at a k-point where that band lies 0.06 eV higher. None gave a settled structure with those electrons localised in the gap. A DX centre isn't ruled out."], "on_the_method": {"known_error": "Twenty donors' levels were 0.13 eV from measured ones on average, but the eight deeper than 0.1 eV were 0.3 off and the worst 1.2."}}, "run_times": {"this_property": ["Our DFT code, r²SCAN single point (19 atoms, 54 k-points): 9 s on 4 vCPUs (Intel Xeon 6975P-C).", "Our DFT code, HSE06 single point with band energies (19 atoms, 54 k-points, bands at 3 k-points): 57 s on 16 vCPUs (AMD EPYC).", "Our DFT code, r²SCAN single point with band energies (19 atoms, 100 k-points, bands at 4 k-points): 5 s on 16 vCPUs (Intel Xeon).", "Our DFT code, r²SCAN DFPT Γ-point phonons, permittivity and Born charges with their ground state (19 atoms, 81 k-points, further k-points of its own for the field's response): 62 s on 16 vCPUs (AMD EPYC).", "Our DFT code, r²SCAN DFPT Γ-point phonons with their ground state (19 atoms, 275 k-points): 84 s on 16 vCPUs (AMD EPYC).", "pydefect, finite-size charge corrections, 19 runs: 2 to 4 s each on 4 vCPUs, summing to 45 s.", "Its runs, timed or not, include those on the perfect crystal, and the semilocal search for the defect's structures."]}}